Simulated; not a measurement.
{"formula": "Mg2ZnSe2S", "space_group": "Cmc2_1", "property": "point defect", "of": {"defect": "Li on Zn's site"}, "method": {"name": "HSE06 supercell at one k-point, with the atoms held where r²SCAN left them after a search in PBEsol, and corrected for its size", "program": "VASP 6.6.1, with our DFT code for the band gap and the permittivities, and pydefect 0.10.1 for the correction", "known_error": "Only two deep acceptors' levels were checked, which were 0.06 and 0.13 eV deeper than measured; it binds localised holes less deeply than our study in r²SCAN, by up to 2 eV in the widest gaps."}, "notes": ["Charges from +1 to −1 were calculated, in a supercell of 48 atoms whose images lie 9.6 Å apart. There, at one mean-value k-point, away from Γ, VASP relaxed ten defect structures with PBEsol, and then, with r²SCAN, the best at each charge that the defect held. A relaxation stops, often at its first step in the second functional, once it is predicted to gain under 4 meV more in the first or 8 meV in the second, and that gain is counted. One that runs out of steps may have up to 50 meV left. The size correction (after Kumagai and Oba) uses a static permittivity of 7.2 to 7.8 by axis.", "Only the nearest neighbours are listed, so longer bonds may be left out.", "The remaining notes are on the crystal's structure and ground state.", "The gap in r²SCAN is typically 20 to 30% too narrow, by our tests."], "caution": "Some of these results are doubtful; see the notes after them.", "values": {"host_band_gap_eV": 3.53, "stable_charges": [0, -1], "further_charges_may_be_stable": true, "transition_levels": [{"charges": "0/-1", "above_valence_band_eV": null, "below_conduction_band_eV": null}]}, "structure": {"cell": {"a": 12.335, "b": 7.063, "c": 6.575}, "sites": [["Mg", "8b", 0.1598, 0.1744, 0], ["Zn", "4a", 0, 0.3483, 0.4813], ["Se", "8b", 0.1596, 0.1752, 0.6086], ["S", "4a", 0, 0.3472, 0.1233]], "relaxed_in": "r²SCAN", "starting_structure": "a calculated one from the Alexandria database"}, "ground_state": {"method": "r²SCAN", "program": "our DFT code", "energy_above_hull_meV_per_atom": 30, "magnetic_order": "none"}, "notes_on_the_results": {"notes": ["VASP then ran HSE06 on two of the defect's structures and on the perfect cell, with the atoms held. Those are the states that were stable in r²SCAN or might become so, and the hybrid hasn't tested any other charge. The valence-band top is the perfect cell's highest level, moved by r²SCAN's step from its k-point to the true top, and the gap of 3.5 eV is HSE06's by our DFT code.", "As the Fermi level rises through the gap, the defect's charge goes from 0 to −1. (0/−1) isn't settled: at a charge of 0, the study in r²SCAN, with self-interaction taken out, traps its hole, and the hybrid binds it less than that study does, and by under 0.6 eV if at all, on a structure from that study. It isn't known whether the defect can turn positive.", "Counting from the valence-band top, the study from r²SCAN's energies, in the same gap, has (0/−1) at 0.86 eV. That study's energy at a charge of 0 isn't plain r²SCAN's, whose self-interaction tends to spread a carrier. The trapped hole's energy is taken from its orbital, as calculated in the same structure without that carrier.", "At a charge of −1, it has 2 S at 2.41 Å and 2 Se at 2.52 Å, where Zn had 2 S at 2.35 Å and 2 Se at 2.46 Å.", "With self-interaction taken out, the study in r²SCAN traps a hole 0.86 eV from the valence-band top, at a charge of 0. Methods can differ by half an eV or more on such a carrier, even on one structure.", "These further numbers aren't settled. A state at a charge of 0 isn't counted, since a carrier is bound less than in r²SCAN with its self-interaction taken out. If it is counted, then by HSE06's own states, at 0 and −1, (0/−1) lies 0.37 eV above the valence-band top.", "No starting structure put a second hole into the first one's distortion, so a state with two may lie lower than any here, which would deepen its level or add one.", "HSE06 often makes so wide a gap too narrow, by a few tenths of an eV or, in the widest, by over 2 eV, so levels may lie further from one edge or both than is given, and one just inside the true gap may be missed."]}, "run_times": {"this_property": ["Our DFT code, r²SCAN single point (12 atoms, 36 k-points): 10 s on 4 vCPUs (AMD EPYC).", "Our DFT code, HSE06 single point (12 atoms, 3×3×3 k-mesh): 38 s on 16 vCPUs (AMD EPYC).", "Our DFT code, r²SCAN single point with band energies (12 atoms, 64 k-points, bands at 4 k-points): 14 s on 4 vCPUs (AMD EPYC).", "Our DFT code, r²SCAN DFPT Γ-point phonons, permittivity and Born charges with their ground state (12 atoms, 36 k-points, further k-points of its own for the field's response): 40 s on 16 vCPUs (AMD EPYC).", "pydefect, finite-size charge corrections, 17 runs: 2 to 5 s each on 4 vCPUs (AMD EPYC), summing to 53 s.", "Its runs, timed or not, include those on the perfect crystal, and the semilocal search for the defect's structures."]}}